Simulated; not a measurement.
{"formula": "Ta5Si3", "space_group": "I4/mcm", "property": "surface energy and work function", "of": {"face": "(1 0 1)", "terminations": ["Si, with Ta at 0.37 Å beneath it as cut", "Ta, with Si at 0.32 Å beneath it as cut"]}, "method": {"name": "r²SCAN on a slab", "program": "dft", "known_error": "In our r²SCAN tests, work functions were 0.2 eV too low on average and up to 0.7 (37 faces of 16 crystals), and five elements' mean surface energies within 21% of measurement; compounds' are untested."}, "notes": ["The surface stress is rough: in our test on one face of a metal, it went from 0.8 to 1.9 N/m with the mesh and the thickness.", "The cut breaks 29.4 Ta–Si (2.56 to 2.97 Å) and 27.2 Ta–Ta (3.02 to 3.45 Å) bonds per nm², for the two new faces together.", "The slab's two sides differ, so its energy and stress are their means, and any pair of numbers is in the order of the terminations.", "The slab is bare and stoichiometric. A learned potential (PET-OMat) chose its cut and starting positions, from which r²SCAN relaxed it, with its middle held. A reconstruction may have been missed, and no other thickness was tried.", "The values leave out spin–orbit coupling."], "caution": "The crystal's structure or ground state is in some doubt; see the notes after the results.", "values": {"mean_surface_energy_J_per_m2": 2.78, "work_function_eV": [4.44, 4.07], "mean_tensile_surface_stress_averaged_over_directions_N_per_m": 2.7, "outer_atoms_move_out_from_slab_middle_A": [{"Si": -0.21}, {"Ta": -0.26}]}, "structure": {"cell": {"a": 6.526, "c": 11.865}, "sites": [["Ta", "4c", 0, 0, 0], ["Ta", "16l", 0.1651, 0.6651, 0.1499], ["Si", "4a", 0, 0, 0.25], ["Si", "8h", 0.3703, 0.8703, 0]], "relaxed_in": "r²SCAN", "starting_structure": "a measured one from the Crystallography Open Database", "slab": {"atoms": 32, "thickness_A": 11.4, "surface_cell": {"a": 6.53, "b": 7.52, "gamma": 115.7}}}, "ground_state": {"method": "r²SCAN", "program": "dft", "energy_above_hull_meV_per_atom": 0, "magnetic_order": "none"}, "notes_on_the_results": {"notes": ["Another cut of this face gives 2.8 J/m², as the mean of its two sides.", "The remaining notes are on the crystal's structure and ground state.", "Learned potentials relaxed some other structures of this formula and put them higher, and DFT didn't calculate them, so one may still be lower."]}, "run_times": {"this_property": ["The learned potential PET-OMat, screening and relaxations of candidate slabs, 4 runs (at most 112 atoms): from 43 s (1 face) to 2.6 min (13 faces) on 16 vCPUs (AMD EPYC), summing to 5.9 min.", "r²SCAN relaxation in a fixed cell, 5 runs (cell with vacuum): from 93 s (32 atoms, 36 k-points, 5 steps) to 17 min (64 atoms, 20 k-points, 6 steps) on 16 vCPUs (AMD EPYC), summing to 38 min.", "r²SCAN single point, 10 runs: from 23 s (16 atoms, 891 k-points) to 8.4 min (64 atoms, 40 k-points, cell with vacuum) on 16 vCPUs, summing to 23 min.", "Together these used 18 vCPU-hours.", "These runs were for 5 cuts of its faces together."]}}